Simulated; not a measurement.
{"formula": "Ag3AsSe4", "space_group": "Pmn2_1", "property": "electric field gradients and quadrupole couplings", "method": {"name": "r²SCAN+rVV10", "program": "dft", "known_error": "In our tests on 74 crystals, 83 quadrupole couplings of various elements lay typically 10% from the measured ones, and within 25% four times in five, though small ones can be far off."}, "notes": ["The gradients are for atoms at rest. Vzz is the tensor's principal value of largest size. A coupling is the size of eQVzz/h, for the isotope's tabulated quadrupole moment Q (Stone, IAEA, INDC(NDS)-0833, 2021). A site's number counts its element's sites in the structure's order.", "The remaining notes are on the crystal's structure and ground state.", "r²SCAN+rVV10 puts Cu's and Ag's filled d levels too high, so such a compound's gap is typically 0.6 to 1.1 eV too narrow, and can close."], "caution": "The crystal's structure or ground state is in some doubt; see the notes after the results.", "structure": {"cell": {"a": 7.97, "b": 7.41, "c": 6.663}, "sites": [["Ag", "2a", 0, 0.1628, 0], ["Ag", "4b", 0.2002, 0.2793, 0.3707], ["As", "2a", 0, 0.7996, 0.3997], ["Se", "2a", 0, 0.0755, 0.576], ["Se", "2a", 0, 0.8135, 0.0469], ["Se", "4b", 0.2354, 0.6293, 0.4984]], "relaxed_in": "r²SCAN+rVV10", "starting_structure": "a calculated one from the Alexandria database"}, "values": {"sites": {"Ag1": {"Vzz_1e21_V_per_m2": 9.82, "asymmetry": 0.24}, "Ag2": {"Vzz_1e21_V_per_m2": -7.66, "asymmetry": 0.73}, "As": {"Vzz_1e21_V_per_m2": 0.45, "asymmetry": 0.8, "Vzz_axis": "at 17° to its shortest bond (to Se)", "isotope": "75As", "quadrupole_coupling_size_MHz": 3.36, "highest_NQR_line_MHz": 1.85}, "Se1": {"Vzz_1e21_V_per_m2": 45.9, "asymmetry": 0.43}, "Se2": {"Vzz_1e21_V_per_m2": 46.4, "asymmetry": 0.19}, "Se3": {"Vzz_1e21_V_per_m2": 42.3, "asymmetry": 0.5}}}, "ground_state": {"method": "r²SCAN+rVV10", "program": "dft", "energy_above_hull_meV_per_atom": 39, "magnetic_order": "none"}, "notes_on_the_results": {"notes": ["By Löwdin's projections, As's p orbital along the axis of Vzz holds 0.95 electrons, and the two across it 0.96 each on average. These counts move charge from anions to cations, so they compare only between sites with like neighbours, and to about 0.03 electron. In our tests an imbalance of under 0.2 electron followed the gradient poorly.", "The remaining notes are on the crystal's structure and ground state.", "The crystal's relaxation moved far from the starting structure.", "An estimate puts this formula's other structure higher. It rests on a stored DFT result in the DFT code's r²SCAN, shifted by a fit to the scale of the DFT code's r²SCAN+rVV10. Only the shift depends on a structure that a learned potential relaxed."]}, "run_times": {"this_property": ["r²SCAN+rVV10 single point with electric field gradients (16 atoms, 120 k-points): 33 s on 16 vCPUs (Intel Xeon).", "r²SCAN+rVV10 single point (16 atoms, 120 k-points): 32 s on 16 vCPUs (AMD EPYC).", "Together these used 17 vCPU-minutes."]}}